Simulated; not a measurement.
{"material": "amorphous SiO₂/largely crystalline HfO₂ with an oxide layer of 75% Ba and 25% Rb", "family": "dipole layers between amorphous silica and largely crystalline hafnia", "design": {"dopant": "Ba", "codopant": "Rb", "share": 25}, "added_cations_1e14_per_cm2": {"Ba": 5.44, "Rb": 1.81}, "method": "Learned potentials made this structure. NEP89 quenched the two films, and PET-MAD relaxed them, and then, with every mass set to 25 u, melted the middle of the stack at 5000 K, held it at 3200 K for 4.5 ps, cooled it to 1400 K in 9 ps and then to 100 K, and relaxed it. r²SCAN at 500 eV (PAW, Γ point, dipole correction) then relaxed it for up to 12 steps, towards 0.12 eV/Å. Atoms tagged 0 stayed where the potentials put them, and those tagged 2 moved as one body. The undoped stacks' and crystalline oxides' values were calculated beforehand in the DFT code, with the same PAW files. A threshold shift is the vacuum step of a blank, which is the same stack with a layer of HfO₂, less this stack's.", "check_against_measurements": "This method missed its check: for six elements, differences between mean shifts were 0.32 V off, where 0.25 was allowed and predicting no change gives 0.44. That supports a large change's direction, and not its size. The other quantities are unchecked. No measured shift was compared for Ba. No measured shift was compared for Rb.", "limits": "There is no silicon channel, gate metal or fixed charge, and the layer was put at the interface by hand. The potentials have no explicit long-range electrostatics. PET-MAD's energies favour large dipoles more than r²SCAN's do, so it probably exaggerates differences between layers. The slab's free faces can set its gap. The melt's height is fixed by an assumed volume for each oxide, which the added thickness mostly repeats.", "note": "This is one small glass. Its step scatters from glass to glass by 0.6 to 1.2 V, depending on the layer, so only the mean of many is a prediction. A state's shares are as the DFT code divides it among the atoms, and another division would give other shares.", "zero_of_the_shifts": "The blank only adds HfO₂ to HfO₂, which should shift nothing, yet its vacuum step lies 0.26 ± 0.05 V from that of the stack with no layer, for an unknown cause. So the zero of these shifts is unsure by about that much, and those from the blank were mostly more negative than the measured ones.", "threshold_shift_of_all_cells_V": {"mean": -1.419, "standard_error": 0.091, "cells": 123, "mean_from_the_stack_with_no_layer": -1.155}, "r2SCAN": {"vacuum_step_hafnia_less_silica_eV": 1.268, "slab_gap_eV": 2.36, "highest_filled_state_shares": {"O": 0.91, "Si": 0.0, "Hf": 0.05, "Rb": 0.03, "Ba": 0.01}, "lowest_empty_state_shares": {"O": 0.67, "Si": 0.32, "Hf": 0.0, "Rb": 0.0, "Ba": 0.02}, "threshold_shift_V": -3.271, "largest_force_left_eV_per_angstrom": 0.377, "dopants": {"Ba": {"effective_coordination_number": 4.68, "oxygen_bond_angstrom": 2.63, "share_of_its_oxygens_on_Si": 0.67, "share_of_its_oxygens_on_Hf": 0.42}, "Rb": {"effective_coordination_number": 5.23, "oxygen_bond_angstrom": 2.978, "share_of_its_oxygens_on_Si": 0.82, "share_of_its_oxygens_on_Hf": 0.36}}, "Si_O_Si_bridges": 43, "oxygens_on_one_Si": 10, "O_O_bonds": 0}, "structure_from_the_learned_potentials": {"cell_angstrom": [10.5, 10.5, 30.0], "elements": "O O Si O Si Si Si O O O O Si O O O O O O O Si O Si O Si O Si Si O O Si O Si O O O O O Si O O Si O Si Si O O Si O O O O Si Si O O O Si O Si O O O O O O O O Si O Si Si O Hf O O Hf O Hf O O Hf O Hf O O O O O Hf Hf O O Hf O O O O Hf O O Hf O O O O O O O Hf Hf O O O O Hf O Hf O Hf Hf O O Hf Hf Hf O O Hf O O Hf O Hf O O O O Hf O Hf O O O O Rb O Rb Ba O O O Ba Ba Ba Ba O O O Ba", "tags": "011100011011011010010101011011011011110001000101111110110001100010011101221111111222212112211211212112111122122121222221122211212222211122112121111111111111111", "positions_angstrom": [[1.367, 3.552, 9.056], [0.537, 4.152, 13.43], [6.747, 5.058, 9.6], [4.966, 3.903, 12.079], [2.68, 0.043, 7.261], [1.785, 3.06, 7.56], [7.221, 2.867, 5.945], [6.002, 8.894, 16.746], [0.024, 8.73, 11.982], [1.906, 1.447, 7.493], [6.3, 0.673, 11.296], [3.14, 9.513, 11.876], [5.672, 4.278, 8.648], [0.702, 8.884, 14.739], [4.166, 6.353, 12.664], [3.459, 10.0, 8.607], [8.687, 0.408, 13.463], [0.466, 3.497, 6.635], [2.461, 7.602, 8.587], [1.565, 2.858, 13.235], [6.526, 1.433, 5.544], [0.898, 8.273, 13.329], [8.234, 2.994, 7.297], [5.577, 0.629, 12.7], [9.153, 5.465, 6.567], [4.496, 5.36, 11.514], [7.656, 9.984, 14.41], [6.089, 9.77, 6.778], [5.595, 1.935, 13.636], [6.725, 10.276, 17.029], [8.081, 5.749, 8.886], [0.476, 9.811, 10.864], [7.199, 4.029, 13.35], [5.876, 3.805, 6.158], [0.558, 1.548, 13.285], [1.962, 10.345, 11.14], [5.822, 5.989, 10.564], [1.95, 4.154, 10.496], [10.291, 7.312, 7.88], [7.688, 7.738, 7.355], [4.943, 3.433, 7.468], [6.289, 9.847, 13.471], [8.811, 6.591, 7.688], [9.366, 3.856, 6.415], [3.839, 0.305, 6.113], [3.951, 8.616, 10.744], [5.399, 0.698, 6.51], [3.362, 4.944, 10.361], [0.839, 5.241, 10.998], [5.116, 4.278, 14.846], [2.471, 8.509, 12.921], [0.165, 5.392, 12.465], [8.164, 4.035, 12.094], [5.242, 8.067, 8.568], [7.453, 3.999, 10.614], [9.057, 5.386, 12.192], [3.756, 8.474, 9.139], [8.5, 3.417, 5.025], [6.584, 8.789, 7.945], [2.039, 3.005, 11.648], [0.662, 6.651, 13.316], [1.533, 9.385, 6.964], [3.312, 3.668, 7.258], [7.314, 9.8, 8.994], [8.202, 8.542, 14.703], [0.505, 9.265, 9.357], [5.182, 1.82, 7.7], [9.659, 1.263, 12.55], [9.013, 2.658, 12.019], [5.616, 3.561, 13.542], [1.046, 8.33, 8.143], [9.904, 0.527, 11.071], [8.419, 9.7, 23.44], [4.921, 0.635, 24.967], [4.929, 6.96, 21.066], [1.579, 5.404, 19.105], [1.176, 6.867, 20.513], [4.894, 5.497, 19.375], [10.207, 9.282, 19.341], [10.156, 1.431, 19.284], [1.449, 0.216, 19.335], [10.167, 5.567, 23.159], [1.415, 4.448, 23.444], [3.169, 0.312, 23.156], [3.168, 5.559, 23.149], [6.656, 9.627, 19.593], [10.169, 0.317, 23.148], [6.7, 4.061, 19.189], [10.226, 2.916, 20.768], [6.669, 7.035, 24.541], [1.417, 0.634, 24.969], [5.079, 1.699, 20.817], [4.804, 0.12, 19.605], [1.414, 3.076, 24.918], [4.881, 4.226, 21.242], [3.196, 1.407, 19.183], [4.914, 3.077, 24.922], [8.291, 5.413, 19.292], [3.167, 3.033, 22.962], [4.822, 9.442, 21.33], [6.658, 3.008, 20.899], [8.416, 5.887, 24.975], [1.296, 0.065, 17.453], [1.453, 4.173, 21.278], [3.247, 6.649, 19.268], [3.115, 4.034, 19.169], [10.168, 8.29, 22.962], [6.668, 8.288, 22.958], [6.645, 8.017, 20.798], [10.169, 7.037, 24.547], [4.918, 5.886, 24.964], [6.558, 6.691, 19.196], [10.169, 3.041, 22.961], [8.409, 4.202, 21.316], [3.169, 7.032, 24.537], [3.168, 8.285, 22.953], [10.17, 1.784, 24.542], [6.67, 0.316, 23.151], [6.669, 1.782, 24.546], [3.116, 2.806, 20.79], [1.422, 1.696, 20.975], [8.42, 0.634, 24.968], [1.418, 9.699, 23.44], [3.169, 1.782, 24.546], [10.221, 8.111, 20.947], [8.578, 6.948, 20.635], [8.418, 8.329, 24.914], [3.152, 8.005, 20.793], [4.918, 8.327, 24.911], [8.42, 3.076, 24.916], [4.918, 4.444, 23.443], [6.669, 5.563, 23.152], [8.419, 4.451, 23.446], [8.157, 1.7, 20.73], [4.039, 0.1, 12.605], [8.489, 9.42, 21.358], [1.42, 8.327, 24.913], [4.92, 9.698, 23.44], [3.209, 9.36, 19.291], [8.601, 0.075, 19.629], [1.42, 5.886, 24.97], [1.37, 5.945, 17.272], [6.663, 3.037, 22.965], [10.18, 4.365, 19.313], [3.247, 9.314, 16.213], [1.455, 9.371, 21.316], [10.056, 1.813, 16.426], [2.839, 5.556, 15.101], [8.235, 10.298, 17.681], [4.76, 5.29, 17.407], [8.676, 6.047, 17.531], [10.061, 8.203, 16.852], [4.242, 2.813, 16.919], [7.837, 1.546, 9.584], [6.892, 8.443, 11.376], [2.575, 2.928, 14.432], [5.68, 0.802, 17.802], [7.186, 0.496, 15.585], [6.628, 6.522, 16.142]]}, "structure_after_r2SCAN": {"cell_angstrom": [10.5, 10.5, 30.0], "elements": "O O Si O Si Si Si O O O O Si O O O O O O O Si O Si O Si O Si Si O O Si O Si O O O O O Si O O Si O Si Si O O Si O O O O Si Si O O O Si O Si O O O O O O O O Si O Si Si O Hf O O Hf O Hf O O Hf O Hf O O O O O Hf Hf O O Hf O O O O Hf O O Hf O O O O O O O Hf Hf O O O O Hf O Hf O Hf Hf O O Hf Hf Hf O O Hf O O Hf O Hf O O O O Hf O Hf O O O O Rb O Rb Ba O O O Ba Ba Ba Ba O O O Ba", "tags": "011100011011011010010101011011011011110001000101111110110001100010011101221111111222212112211211212112111122122121222221122211212222211122112121111111111111111", "positions_angstrom": [[1.367, 3.552, 9.056], [0.53, 4.136, 13.426], [6.77, 5.028, 9.582], [4.861, 3.998, 12.152], [2.68, 0.043, 7.261], [1.785, 3.06, 7.56], [7.221, 2.867, 5.945], [5.959, 8.693, 16.514], [0.008, 8.665, 11.935], [1.906, 1.447, 7.493], [5.996, 1.244, 11.168], [3.115, 9.458, 11.888], [5.672, 4.278, 8.648], [0.568, 8.933, 14.696], [4.535, 6.576, 12.598], [3.459, 10.0, 8.607], [8.814, 0.514, 13.529], [0.466, 3.497, 6.635], [2.461, 7.602, 8.587], [1.625, 2.904, 13.231], [6.526, 1.433, 5.544], [0.828, 8.26, 13.328], [8.234, 2.994, 7.297], [5.467, 0.813, 12.576], [9.153, 5.465, 6.567], [4.534, 5.449, 11.511], [7.681, 10.012, 14.219], [6.089, 9.77, 6.778], [5.384, 1.971, 13.71], [6.781, 9.982, 16.934], [8.081, 5.749, 8.886], [0.464, 9.785, 10.867], [7.166, 3.87, 13.283], [5.876, 3.805, 6.158], [0.677, 1.553, 13.252], [1.948, 10.31, 11.163], [5.827, 5.945, 10.5], [1.928, 4.212, 10.506], [10.291, 7.312, 7.88], [7.688, 7.738, 7.355], [4.943, 3.433, 7.468], [6.396, 10.112, 13.186], [8.811, 6.591, 7.688], [9.366, 3.856, 6.415], [3.839, 0.305, 6.113], [3.898, 8.58, 10.739], [5.399, 0.698, 6.51], [3.301, 5.096, 10.44], [0.767, 5.251, 11.008], [5.22, 4.335, 14.893], [2.423, 8.456, 12.933], [0.119, 5.379, 12.499], [8.168, 3.974, 12.075], [5.242, 8.067, 8.568], [7.486, 3.984, 10.59], [8.999, 5.367, 12.25], [3.756, 8.474, 9.139], [8.5, 3.417, 5.025], [6.584, 8.789, 7.945], [2.071, 3.061, 11.635], [0.597, 6.637, 13.36], [1.533, 9.385, 6.964], [3.312, 3.668, 7.258], [7.314, 9.8, 8.994], [8.045, 8.481, 14.182], [0.505, 9.265, 9.357], [5.182, 1.82, 7.7], [9.764, 1.296, 12.54], [9.108, 2.675, 11.982], [5.564, 3.576, 13.567], [1.046, 8.33, 8.143], [9.931, 0.521, 11.081], [8.49, 9.336, 23.416], [4.992, 0.272, 24.944], [5.012, 6.607, 21.071], [1.634, 4.996, 19.219], [1.195, 6.49, 20.55], [4.956, 5.165, 19.467], [10.25, 8.898, 19.3], [10.235, 1.03, 19.232], [1.534, -0.175, 19.322], [10.237, 5.204, 23.135], [1.485, 4.085, 23.42], [3.24, -0.052, 23.132], [3.238, 5.195, 23.126], [6.718, 9.23, 19.513], [10.24, -0.047, 23.124], [6.749, 3.708, 19.154], [10.273, 2.51, 20.736], [6.739, 6.671, 24.517], [1.487, 0.27, 24.945], [5.154, 1.335, 20.757], [4.877, -0.254, 19.556], [1.485, 2.712, 24.895], [4.958, 3.86, 21.228], [3.264, 1.029, 19.131], [4.984, 2.714, 24.899], [8.368, 5.057, 19.306], [3.237, 2.67, 22.938], [4.905, 9.089, 21.292], [6.73, 2.641, 20.879], [8.486, 5.524, 24.951], [1.385, -0.413, 17.431], [1.531, 3.797, 21.221], [3.277, 6.25, 19.361], [3.217, 3.66, 19.161], [10.238, 7.927, 22.938], [6.738, 7.925, 22.934], [6.721, 7.674, 20.79], [10.239, 6.674, 24.523], [4.989, 5.522, 24.94], [6.628, 6.339, 19.186], [10.24, 2.677, 22.937], [8.466, 3.828, 21.281], [3.24, 6.669, 24.513], [3.239, 7.921, 22.93], [10.24, 1.42, 24.518], [6.74, -0.048, 23.127], [6.74, 1.418, 24.522], [3.193, 2.413, 20.769], [1.492, 1.322, 20.938], [8.49, 0.27, 24.944], [1.489, 9.335, 23.416], [3.239, 1.418, 24.523], [10.268, 7.759, 20.939], [8.637, 6.585, 20.646], [8.488, 7.966, 24.89], [3.217, 7.665, 20.801], [4.988, 7.963, 24.888], [8.491, 2.712, 24.892], [4.988, 4.081, 23.42], [6.74, 5.2, 23.128], [8.489, 4.087, 23.422], [8.212, 1.331, 20.627], [4.031, 0.028, 12.616], [8.542, 9.083, 21.308], [1.491, 7.964, 24.889], [4.99, 9.335, 23.416], [3.297, 8.976, 19.27], [8.654, -0.314, 19.544], [1.491, 5.523, 24.946], [1.391, 5.585, 17.38], [6.734, 2.673, 22.941], [10.226, 3.965, 19.31], [3.337, 9.754, 15.684], [1.517, 9.022, 21.262], [10.139, 1.396, 16.372], [2.952, 5.488, 15.443], [8.289, 9.865, 17.569], [4.785, 5.049, 17.458], [8.794, 5.764, 17.581], [10.346, 7.856, 16.916], [4.503, 2.618, 16.99], [7.821, 1.488, 9.62], [6.84, 7.912, 11.974], [2.652, 2.981, 14.406], [5.806, 0.497, 17.789], [7.232, 0.309, 15.544], [6.677, 6.298, 16.346]]}, "run_times": ["melt and quench of 2 cells with the learned potential PET-MAD, 64 runs (159 atoms): 1,761 to 6,635 s each on 4 vCPUs (AMD EPYC, Intel Xeon).", "r²SCAN relaxation, 123 runs (159 atoms): 126 to 4,817 s each on 16 vCPUs (AMD EPYC, Intel Xeon).", "HSE06 single point, 4 runs (159 atoms): 655 to 1,001 s each on 16 vCPUs (Intel Xeon)."]}